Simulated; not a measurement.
{"material": "VIr on Si(001)", "family": "metallic compounds on silicon and germanium", "design": {"semiconductor": "Si", "face": "(001)", "contact": "VIr"}, "name": "VIr on Si(001)", "semiconductor": "Si", "semiconductor_face": "(001)", "contact": "VIr", "contact_structure": "relaxed from COD 2310206", "contact_space_group": "Cmmm", "spin": "none, so any magnetic order is left out", "terminating_element": null, "segregated_element": null, "method": "Periodic cells of alternating semiconductor and contact, each with two interfaces and its own orientation of the contact, which takes the strain. The learned potential PET-MAD chose each cell's endings and arrangement. Our DFT code then relaxed all but the semiconductor's middle in r²SCAN (PAW, 480 eV). A barrier joins r²SCAN's Fermi level to the bulk's HSE06 band edges through the electrostatic potential in that middle, with spin–orbit coupling in the valence edge. It and the interface energy are means of the cell's two interfaces. The interface energy is against the bulk semiconductor and the strained contact, whose strain energy is the learned potential's, at the chemical potentials given, and against the pure element for any added atoms. A relaxation has settled once its forces are under 0.12 eV/Å and the next step promises under 0.03 eV, or once they are under 0.35 eV/Å and two steps have gained under 0.03 eV.", "check_against_measurements": {"summary": "This method failed its comparison with measurements on such contacts. Against published barriers of 12 compound contacts on Si and Ge, half of them sputtered nitrides and most with one reading, it was 0.30 eV off (root mean square). The difference between two contacts was 0.36 eV off, which is worse than the 0.26 eV of predicting none, and had the right sign in only 7 of 18 pairs that differ by 0.2 eV or more. Three of the nitrides, including the worst miss, had an amorphous layer at the interface, which the calculation lacks, but it fails without them too. SiGe and interface energies are unchecked. So these values are this method's, and aren't known to be a real contact's.", "properties": {}}, "notes": ["every interface is clean and at 0 K; the search lets the outer 3 to 4 Å of each crystal mix, which for a reactive metal can take up most or all of the contact, as that may be only 11 Å thick", "the search is short and can miss the lowest arrangement, and the barriers have no image lowering or band bending", "the k-mesh is shifted to leave out the zone's centre, so states at a band's very edge aren't sampled; a negative barrier means that the Fermi level lies in the band, and its size is rough", "VASP supplied the band edges' small steps from the k-mesh to the true extrema, and the spin–orbit shift"], "caution": "Some of these results are doubtful; see the notes after them.", "electron_barrier_eV": 0.57, "hole_barrier_eV": 0.55, "hse06_band_gap_eV": 1.12, "interface_energy_J_per_m2": 0.55, "values_are": "means over the cells", "cells_without_a_result": 0, "barrier_standard_error_eV": 0.07, "barrier_standard_error_is": "from the 0.14 eV by which such a contact's cells usually scatter", "chemical_potentials_against_the_elements_eV": {"Si": 0.0, "V": -0.61, "Ir": -0.61}, "cells": [{"contact_face": "(010)", "contact_strains_percent": [-3.2, -5.3], "area_angstrom2": 59.2, "formula": "Ir37Si61V32", "electron_barrier_eV": 0.56, "hole_barrier_eV": 0.56, "interface_energy_J_per_m2": 0.16, "rough_electron_barriers_at_the_semiconductors_upper_and_lower_faces_from_the_field_in_its_middle_eV": [0.5, 0.63], "depth_of_the_deepest_atom_whose_bonding_differs_from_the_bulks_angstrom": 5.5, "k_mesh": [4, 4, 1], "largest_force_eV_per_angstrom": 0.102, "relaxation_settled": true, "thickest_mixed_layer_angstrom": 2.3, "contact_atoms": 69, "contact_atoms_over_3.6_angstrom_from_the_semiconductors": 37, "structure_from_the_learned_potential": {"lattice_angstrom": [[7.693, 0.0, 0.0], [0.0, 7.693, 0.0], [0.065, -2.03, 35.115]], "species": ["V", "V", "V", "V", "V", "V", "V", "V", "Si", "Si", "Si", "Ir", "Ir", "Ir", "Ir", "Si", "Si", "Ir", "Si", "Si", "Si", "Si", "Si", "Si", "Si", "Si", "Si", "Si", "Si", "Si", "Si", "Si", "Si", "Si", "Si", "Si", "Si", "Si", "Si", "Si", "Si", "Si", "Si", "Si", "Si", "Si", "Si", "Si", "Si", "Si", "Si", "Si", "Si", "Si", "Si", "Si", "Si", "Si", "Si", "Si", "Si", "Si", "Si", "Si", "Si", "Si", "Ir", "Si", "Si", "Ir", "Si", "Si", "Si", "Si", "Ir", "Ir", "Si", "Ir", "Ir", "Si", "Ir", "Ir", "V", "V", "V", "V", "V", "V", "V", "V", "Ir", "Ir", "Ir", "Ir", "Ir", "Ir", "Ir", "Ir", "V", "V", "V", "V", "V", "V", "V", "V", "Ir", "Ir", "Ir", "Ir", "Ir", "Ir", "Ir", "Ir", "V", "V", "V", "V", "V", "V", "V", "V", "Ir", "Ir", "Ir", "Ir", "Ir", "Ir", "Ir", "Ir"], "cartesian_positions_angstrom": [[3.847, 3.955, -12.038], [3.848, 7.608, -12.037], [5.698, 1.891, -11.997], [1.997, 1.892, -11.998], [5.817, 5.824, -11.959], [1.874, 5.824, -11.957], [-0.002, 0.143, -11.838], [-0.0, 3.863, -11.596], [3.848, 5.795, -10.245], [3.848, 1.722, -10.208], [-0.001, 6.085, -10.069], [5.593, 7.546, -9.894], [2.104, 7.549, -9.894], [2.446, 3.768, -9.837], [5.244, 3.764, -9.838], [6.582, 1.91, -9.625], [1.11, 1.913, -9.631], [-0.001, 4.232, -8.554], [1.947, 5.685, -8.34], [5.743, 5.682, -8.334], [5.746, 0.402, -7.48], [1.948, 0.405, -7.48], [5.669, 3.111, -7.463], [2.023, 3.111, -7.465], [3.845, 3.817, -6.12], [3.844, 0.043, -6.118], [-0.002, 3.814, -6.135], [0.001, 0.028, -6.16], [3.846, 5.77, -4.76], [3.846, 1.923, -4.76], [0.0, 5.77, -4.76], [0.0, 1.923, -4.76], [5.77, 1.923, -3.4], [5.77, 5.77, -3.4], [1.923, 1.923, -3.4], [1.923, 5.77, -3.4], [5.77, 3.846, -2.04], [5.77, 7.693, -2.04], [1.923, 3.846, -2.04], [1.923, 7.693, -2.04], [0.0, 0.0, -0.68], [0.0, 3.846, -0.68], [3.846, 0.0, -0.68], [3.846, 3.846, -0.68], [0.0, 1.923, 0.68], [0.0, 5.77, 0.68], [3.846, 1.923, 0.68], [3.846, 5.77, 0.68], [1.923, 5.77, 2.04], [1.923, 1.923, 2.04], [5.77, 5.77, 2.04], [5.77, 1.923, 2.04], [1.923, 7.693, 3.4], [1.923, 3.846, 3.4], [5.77, 7.693, 3.4], [5.77, 3.846, 3.4], [3.846, 3.846, 4.76], [3.846, 0.0, 4.76], [0.0, 3.846, 4.76], [0.0, 0.0, 4.76], [4.198, 5.743, 6.114], [3.868, 1.909, 6.162], [7.908, 4.953, 6.83], [7.724, 1.917, 6.045], [6.361, 6.659, 6.614], [2.039, 6.488, 6.948], [7.766, 3.063, 8.276], [5.783, 1.608, 7.523], [1.972, 1.466, 7.513], [3.846, 5.503, 8.465], [5.642, 3.948, 8.78], [2.125, 3.991, 8.882], [5.848, -0.426, 8.945], [1.999, -0.43, 9.16], [5.812, 1.812, 10.027], [2.005, 1.828, 10.04], [7.744, 3.869, 10.566], [7.733, -0.187, 10.421], [3.94, -0.164, 10.48], [3.92, 3.671, 10.595], [5.81, 5.494, 10.63], [2.005, 5.493, 10.805], [7.736, 1.796, 12.142], [3.936, 1.771, 12.211], [5.829, 0.172, 12.278], [5.852, 3.504, 12.298], [2.002, 0.216, 12.265], [1.971, 3.461, 12.323], [7.7, 5.878, 12.346], [3.976, 5.832, 12.384], [7.759, -0.059, 14.166], [5.836, 1.831, 14.264], [1.992, 5.693, 13.925], [3.914, 3.754, 14.009], [5.835, 5.69, 14.023], [3.916, -0.066, 14.183], [7.757, 3.753, 13.989], [1.991, 1.822, 14.275], [3.908, 5.536, 15.929], [2.002, -0.3, 15.889], [5.821, 3.952, 15.934], [7.758, 2.028, 15.916], [5.826, -0.276, 15.911], [3.914, 2.053, 15.945], [0.073, 5.553, 15.894], [2.0, 3.965, 15.912], [5.842, 5.697, 17.86], [3.91, -0.069, 17.599], [7.761, 3.789, 17.794], [1.985, 1.852, 17.58], [3.913, 3.778, 17.919], [1.985, 5.695, 17.851], [5.842, 1.852, 17.594], [7.762, -0.071, 17.577], [1.898, 3.596, 19.544], [7.759, 5.883, 19.572], [3.911, 1.676, 19.518], [5.89, 0.087, 19.522], [3.912, 5.866, 19.526], [1.938, 0.088, 19.519], [5.925, 3.597, 19.547], [0.068, 1.744, 19.523], [3.913, 3.772, 21.167], [1.984, 5.691, 21.245], [5.87, 1.851, 21.436], [7.759, -0.054, 21.514], [1.955, 1.851, 21.434], [7.759, 3.78, 21.43], [3.912, -0.075, 21.362], [5.842, 5.692, 21.246]]}, "structure_relaxed_in_r2scan": {"lattice_angstrom": [[7.693, 0.0, 0.0], [0.0, 7.693, 0.0], [-0.091, -2.08, 35.15]], "species": ["V", "V", "V", "V", "V", "V", "V", "V", "Si", "Si", "Si", "Ir", "Ir", "Ir", "Ir", "Si", "Si", "Ir", "Si", "Si", "Si", "Si", "Si", "Si", "Si", "Si", "Si", "Si", "Si", "Si", "Si", "Si", "Si", "Si", "Si", "Si", "Si", "Si", "Si", "Si", "Si", "Si", "Si", "Si", "Si", "Si", "Si", "Si", "Si", "Si", "Si", "Si", "Si", "Si", "Si", "Si", "Si", "Si", "Si", "Si", "Si", "Si", "Si", "Si", "Si", "Si", "Ir", "Si", "Si", "Ir", "Si", "Si", "Si", "Si", "Ir", "Ir", "Si", "Ir", "Ir", "Si", "Ir", "Ir", "V", "V", "V", "V", "V", "V", "V", "V", "Ir", "Ir", "Ir", "Ir", "Ir", "Ir", "Ir", "Ir", "V", "V", "V", "V", "V", "V", "V", "V", "Ir", "Ir", "Ir", "Ir", "Ir", "Ir", "Ir", "Ir", "V", "V", "V", "V", "V", "V", "V", "V", "Ir", "Ir", "Ir", "Ir", "Ir", "Ir", "Ir", "Ir"], "cartesian_positions_angstrom": [[4.01, 4.014, -12.076], [3.968, 7.617, -12.055], [6.065, 1.939, -11.869], [2.082, 1.905, -12.068], [5.916, 5.866, -11.999], [2.021, 5.854, -11.986], [0.15, 0.078, -11.968], [0.148, 4.026, -11.702], [3.892, 5.837, -10.26], [3.963, 1.773, -10.334], [0.069, 6.156, -10.149], [5.649, 7.582, -9.911], [2.096, 7.696, -9.938], [2.516, 3.681, -9.93], [5.299, 3.826, -9.854], [6.309, 1.932, -8.903], [0.688, 1.997, -10.053], [0.13, 4.188, -8.762], [2.017, 5.701, -8.542], [5.927, 5.698, -8.453], [5.761, 0.095, -7.385], [1.953, 0.517, -7.551], [5.585, 3.63, -7.323], [2.013, 3.061, -7.587], [3.638, 3.824, -6.07], [3.786, 0.029, -6.132], [-0.034, 3.827, -6.171], [0.075, 0.016, -6.146], [3.846, 5.77, -4.76], [3.846, 1.923, -4.76], [0.0, 5.77, -4.76], [0.0, 1.923, -4.76], [5.77, 1.923, -3.4], [5.77, 5.77, -3.4], [1.923, 1.923, -3.4], [1.923, 5.77, -3.4], [5.77, 3.846, -2.04], [5.77, 7.693, -2.04], [1.923, 3.846, -2.04], [1.923, 7.693, -2.04], [0.0, 0.0, -0.68], [0.0, 3.846, -0.68], [3.846, 0.0, -0.68], [3.846, 3.846, -0.68], [0.0, 1.923, 0.68], [0.0, 5.77, 0.68], [3.846, 1.923, 0.68], [3.846, 5.77, 0.68], [1.923, 5.77, 2.04], [1.923, 1.923, 2.04], [5.77, 5.77, 2.04], [5.77, 1.923, 2.04], [1.923, 7.693, 3.4], [1.923, 3.846, 3.4], [5.77, 7.693, 3.4], [5.77, 3.846, 3.4], [3.846, 3.846, 4.76], [3.846, 0.0, 4.76], [0.0, 3.846, 4.76], [0.0, 0.0, 4.76], [4.231, 5.741, 6.12], [3.863, 1.918, 6.17], [7.932, 4.941, 6.837], [7.727, 1.913, 6.044], [6.394, 6.651, 6.613], [2.051, 6.489, 6.979], [7.763, 3.067, 8.293], [5.797, 1.64, 7.531], [1.956, 1.458, 7.52], [3.849, 5.494, 8.457], [5.628, 3.926, 8.786], [2.142, 3.966, 8.882], [5.866, -0.439, 8.927], [1.97, -0.44, 9.177], [5.815, 1.765, 10.02], [2.015, 1.803, 10.02], [7.754, 3.825, 10.563], [7.729, -0.21, 10.437], [3.946, -0.199, 10.464], [3.924, 3.663, 10.615], [5.795, 5.468, 10.624], [2.026, 5.455, 10.806], [7.733, 1.748, 12.139], [3.946, 1.712, 12.177], [5.834, 0.108, 12.286], [5.862, 3.528, 12.327], [1.994, 0.156, 12.241], [1.974, 3.47, 12.346], [7.706, 5.852, 12.32], [3.974, 5.847, 12.402], [7.763, -0.084, 14.145], [5.838, 1.816, 14.243], [1.987, 5.681, 13.925], [3.918, 3.738, 13.976], [5.846, 5.676, 14.019], [3.919, -0.087, 14.18], [7.761, 3.742, 13.982], [1.996, 1.801, 14.234], [3.898, 5.527, 15.91], [1.987, -0.312, 15.919], [5.833, 3.936, 15.933], [7.775, 1.989, 15.921], [5.85, -0.271, 15.926], [3.909, 2.003, 15.934], [0.091, 5.538, 15.908], [2.002, 3.943, 15.925], [5.848, 5.676, 17.869], [3.915, -0.09, 17.617], [7.761, 3.754, 17.815], [1.998, 1.827, 17.596], [3.921, 3.76, 17.878], [1.99, 5.674, 17.918], [5.842, 1.828, 17.593], [7.769, -0.09, 17.618], [1.949, 3.55, 19.543], [7.73, 5.828, 19.585], [3.94, 1.661, 19.562], [5.856, 0.077, 19.546], [3.948, 5.858, 19.556], [1.997, 0.096, 19.562], [5.874, 3.562, 19.572], [0.064, 1.7, 19.535], [3.918, 3.757, 21.185], [2.0, 5.672, 21.218], [5.885, 1.824, 21.498], [7.754, -0.092, 21.445], [1.96, 1.839, 21.476], [7.768, 3.76, 21.311], [3.948, -0.095, 21.492], [5.84, 5.682, 21.318]]}}, {"contact_face": "(100)", "contact_strains_percent": [6.5, -2.0], "area_angstrom2": 59.2, "formula": "Ir32Si70V24", "electron_barrier_eV": 0.68, "hole_barrier_eV": 0.44, "interface_energy_J_per_m2": 0.28, "rough_electron_barriers_at_the_semiconductors_upper_and_lower_faces_from_the_field_in_its_middle_eV": [0.48, 0.87], "k_mesh": [4, 4, 1], "largest_force_eV_per_angstrom": 0.095, "relaxation_settled": true, "thickest_mixed_layer_angstrom": 2.4, "contact_atoms": 56, "contact_atoms_over_3.6_angstrom_from_the_semiconductors": 28, "structure_from_the_learned_potential": {"lattice_angstrom": [[-7.693, 0.0, 0.0], [-3.846, -7.693, 0.0], [2.902, 2.202, 36.466]], "species": ["Ir", "Ir", "Ir", "Ir", "Ir", "Ir", "V", "V", "V", "V", "V", "V", "Ir", "Si", "Ir", "Ir", "Ir", "Si", "Ir", "Si", "Ir", "Si", "Si", "Si", "Ir", "Si", "Si", "Si", "Si", "Si", "Si", "Si", "Si", "Si", "Si", "Si", "Si", "Si", "Si", "Si", "Si", "Si", "Si", "Si", "Si", "Si", "Si", "Si", "Si", "Si", "Si", "Si", "Si", "Si", "Si", "Si", "Si", "Si", "Si", "Si", "Si", "Si", "Si", "Si", "Si", "Si", "Si", "Si", "Si", "Si", "Si", "Si", "Si", "Si", "Si", "Si", "Si", "Si", "Si", "Si", "Si", "Si", "Si", "Ir", "Si", "Si", "Si", "Si", "Si", "Si", "Ir", "Ir", "Ir", "Ir", "Ir", "Ir", "V", "V", "V", "V", "V", "V", "Ir", "Ir", "Ir", "Ir", "Ir", "Ir", "V", "V", "V", "V", "V", "V", "Ir", "Ir", "Ir", "Ir", "Ir", "Ir", "V", "V", "V", "V", "V", "V"], "cartesian_positions_angstrom": [[-7.633, -3.09, -15.81], [-4.968, -2.006, -15.795], [-3.602, -4.603, -15.769], [-1.239, -0.553, -15.756], [-6.319, -5.704, -15.756], [-10.065, -7.135, -15.692], [-7.71, -7.601, -14.679], [-2.586, -2.461, -14.671], [-8.777, -4.901, -14.49], [-5.615, -3.942, -14.169], [-4.314, -6.507, -14.035], [-7.066, -1.449, -13.968], [-4.624, -1.85, -13.034], [-6.929, -5.881, -13.033], [-3.191, -4.386, -12.979], [-1.988, -0.563, -12.929], [-9.602, -6.964, -12.891], [-9.049, -2.858, -12.547], [-6.899, -3.541, -12.078], [-7.689, -0.103, -11.604], [-5.143, -5.748, -11.404], [-3.844, -0.212, -11.397], [-4.584, -3.494, -11.228], [-10.354, -5.645, -10.999], [-7.84, -5.739, -10.624], [-7.483, -2.021, -10.268], [-3.822, -1.894, -9.8], [-6.016, -5.769, -9.12], [-9.361, -5.77, -8.835], [-1.723, -1.97, -8.827], [-5.8, -1.88, -8.636], [-5.759, -7.646, -7.592], [-5.784, -3.937, -7.527], [-9.582, -3.87, -7.465], [-9.655, -7.619, -7.409], [-7.75, 0.034, -6.118], [-3.818, 0.005, -6.141], [-7.667, -3.864, -6.107], [-3.855, -3.867, -6.144], [-3.846, -5.77, -4.76], [-7.693, -5.77, -4.76], [-7.693, -1.923, -4.76], [-3.846, -1.923, -4.76], [-5.77, -1.923, -3.4], [-1.923, -1.923, -3.4], [-5.77, -5.77, -3.4], [-9.616, -5.77, -3.4], [-5.77, 0.0, -2.04], [-1.923, 0.0, -2.04], [-5.77, -3.846, -2.04], [-9.616, -3.846, -2.04], [-3.846, -3.846, -0.68], [-7.693, -3.846, -0.68], [0.0, 0.0, -0.68], [-3.846, 0.0, -0.68], [-3.846, -1.923, 0.68], [-7.693, -1.923, 0.68], [-3.846, -5.77, 0.68], [-7.693, -5.77, 0.68], [-9.616, -5.77, 2.04], [-5.77, -5.77, 2.04], [-5.77, -1.923, 2.04], [-1.923, -1.923, 2.04], [-9.616, -3.846, 3.4], [-5.77, -3.846, 3.4], [-5.77, 0.0, 3.4], [-1.923, 0.0, 3.4], [-3.846, 0.0, 4.76], [0.0, 0.0, 4.76], [-3.846, -3.846, 4.76], [-7.693, -3.846, 4.76], [-7.771, -5.786, 6.107], [-3.896, -5.764, 6.212], [-3.801, -1.943, 6.138], [-7.617, -1.899, 6.072], [-1.815, -1.996, 7.413], [-5.724, -1.899, 7.475], [-5.909, -5.757, 7.516], [-9.632, -5.824, 7.571], [-6.573, -3.77, 8.732], [-9.007, -3.865, 8.781], [-5.474, -0.05, 8.955], [-1.518, -0.622, 9.282], [-6.43, -6.251, 9.769], [-7.139, -0.426, 10.683], [-2.075, -2.81, 10.864], [-3.392, -0.561, 10.881], [-5.972, -3.017, 10.887], [-8.47, -5.464, 10.957], [-4.581, -5.511, 10.931], [-10.364, -6.25, 12.136], [-3.958, -3.643, 12.168], [-5.258, -1.131, 12.215], [-7.855, -2.244, 12.234], [-5.312, -7.405, 12.278], [-6.602, -4.855, 12.307], [-9.146, -4.2, 13.262], [-2.705, -1.696, 13.285], [-7.841, -6.864, 13.304], [-7.201, -0.387, 13.888], [-4.591, -5.53, 13.91], [-5.916, -2.972, 13.916], [-9.829, -6.074, 14.979], [-3.43, -3.509, 14.994], [-4.705, -0.952, 15.014], [-8.398, -2.411, 15.022], [-5.828, -7.538, 15.025], [-7.118, -4.979, 15.035], [-4.645, -5.508, 16.228], [-5.927, -2.961, 16.236], [-7.199, -0.389, 16.22], [-7.839, -6.815, 16.684], [-9.128, -4.249, 16.677], [-2.707, -1.688, 16.685], [-6.677, -4.791, 17.889], [-7.951, -2.246, 17.866], [-5.401, -7.366, 17.849], [-3.901, -3.679, 17.867], [-5.179, -1.124, 17.853], [-10.301, -6.245, 17.853], [-9.132, -4.231, 19.021], [-2.726, -1.66, 19.028], [-7.876, -6.74, 19.033], [-4.627, -5.548, 19.498], [-5.896, -2.986, 19.604], [-7.19, -0.42, 19.491]]}, "structure_relaxed_in_r2scan": {"lattice_angstrom": [[-7.693, 0.0, 0.0], [-3.846, -7.693, 0.0], [3.125, 2.309, 36.502]], "species": ["Ir", "Ir", "Ir", "Ir", "Ir", "Ir", "V", "V", "V", "V", "V", "V", "Ir", "Si", "Ir", "Ir", "Ir", "Si", "Ir", "Si", "Ir", "Si", "Si", "Si", "Ir", "Si", "Si", "Si", "Si", "Si", "Si", "Si", "Si", "Si", "Si", "Si", "Si", "Si", "Si", "Si", "Si", "Si", "Si", "Si", "Si", "Si", "Si", "Si", "Si", "Si", "Si", "Si", "Si", "Si", "Si", "Si", "Si", "Si", "Si", "Si", "Si", "Si", "Si", "Si", "Si", "Si", "Si", "Si", "Si", "Si", "Si", "Si", "Si", "Si", "Si", "Si", "Si", "Si", "Si", "Si", "Si", "Si", "Si", "Ir", "Si", "Si", "Si", "Si", "Si", "Si", "Ir", "Ir", "Ir", "Ir", "Ir", "Ir", "V", "V", "V", "V", "V", "V", "Ir", "Ir", "Ir", "Ir", "Ir", "Ir", "V", "V", "V", "V", "V", "V", "Ir", "Ir", "Ir", "Ir", "Ir", "Ir", "V", "V", "V", "V", "V", "V"], "cartesian_positions_angstrom": [[-7.704, -3.148, -15.759], [-5.026, -2.121, -15.817], [-3.696, -4.679, -15.754], [-1.331, -0.611, -15.752], [-6.414, -5.747, -15.722], [-10.143, -7.24, -15.697], [-7.756, -7.702, -14.69], [-2.649, -2.548, -14.696], [-8.863, -5.045, -14.533], [-5.715, -4.044, -14.053], [-4.358, -6.547, -14.028], [-7.069, -1.538, -13.973], [-4.668, -1.907, -13.121], [-7.026, -5.989, -12.977], [-3.202, -4.432, -12.961], [-1.966, -0.644, -12.995], [-9.592, -6.994, -12.884], [-9.088, -2.904, -12.497], [-6.982, -3.649, -11.943], [-7.714, -0.114, -11.618], [-5.151, -5.771, -11.453], [-3.85, -0.392, -11.473], [-4.626, -3.491, -11.251], [-10.334, -5.653, -10.992], [-7.796, -5.953, -10.58], [-7.49, -2.0, -10.252], [-3.843, -1.967, -9.731], [-5.969, -5.762, -9.121], [-9.418, -5.738, -8.85], [-1.72, -1.951, -8.808], [-5.826, -1.868, -8.6], [-5.753, -7.624, -7.589], [-5.777, -3.944, -7.527], [-9.566, -3.861, -7.461], [-9.652, -7.592, -7.406], [-7.745, 0.038, -6.114], [-3.814, 0.013, -6.144], [-7.657, -3.868, -6.103], [-3.847, -3.866, -6.147], [-3.846, -5.77, -4.76], [-7.693, -5.77, -4.76], [-7.693, -1.923, -4.76], [-3.846, -1.923, -4.76], [-5.77, -1.923, -3.4], [-1.923, -1.923, -3.4], [-5.77, -5.77, -3.4], [-9.616, -5.77, -3.4], [-5.77, 0.0, -2.04], [-1.923, 0.0, -2.04], [-5.77, -3.846, -2.04], [-9.616, -3.846, -2.04], [-3.846, -3.846, -0.68], [-7.693, -3.846, -0.68], [0.0, 0.0, -0.68], [-3.846, 0.0, -0.68], [-3.846, -1.923, 0.68], [-7.693, -1.923, 0.68], [-3.846, -5.77, 0.68], [-7.693, -5.77, 0.68], [-9.616, -5.77, 2.04], [-5.77, -5.77, 2.04], [-5.77, -1.923, 2.04], [-1.923, -1.923, 2.04], [-9.616, -3.846, 3.4], [-5.77, -3.846, 3.4], [-5.77, 0.0, 3.4], [-1.923, 0.0, 3.4], [-3.846, 0.0, 4.76], [0.0, 0.0, 4.76], [-3.846, -3.846, 4.76], [-7.693, -3.846, 4.76], [-7.754, -5.796, 6.124], [-3.9, -5.758, 6.193], [-3.844, -1.937, 6.141], [-7.74, -1.912, 6.057], [-1.894, -1.938, 7.492], [-5.841, -2.001, 7.388], [-5.88, -5.824, 7.532], [-9.656, -5.811, 7.549], [-6.565, -3.77, 8.814], [-8.97, -3.852, 8.738], [-5.895, -0.132, 8.776], [-1.93, -0.686, 9.51], [-6.245, -6.047, 9.818], [-7.102, -0.403, 10.815], [-1.862, -3.018, 10.911], [-4.085, -0.222, 10.256], [-5.793, -2.966, 10.934], [-8.301, -5.413, 11.018], [-4.349, -5.431, 10.91], [-10.215, -6.217, 12.206], [-3.791, -3.602, 12.224], [-5.092, -1.046, 12.26], [-7.689, -2.23, 12.267], [-5.193, -7.362, 12.265], [-6.407, -4.826, 12.359], [-8.995, -4.167, 13.286], [-2.554, -1.641, 13.304], [-7.662, -6.856, 13.312], [-7.055, -0.361, 13.897], [-4.453, -5.535, 13.928], [-5.763, -2.927, 13.959], [-9.693, -6.044, 15.02], [-3.293, -3.476, 15.028], [-4.56, -0.914, 15.048], [-8.274, -2.398, 15.046], [-5.693, -7.523, 15.038], [-6.986, -4.954, 15.066], [-4.498, -5.486, 16.235], [-5.788, -2.939, 16.263], [-7.05, -0.382, 16.224], [-7.698, -6.787, 16.725], [-8.988, -4.227, 16.723], [-2.577, -1.657, 16.73], [-6.543, -4.762, 17.924], [-7.812, -2.209, 17.9], [-5.255, -7.338, 17.865], [-3.773, -3.663, 17.906], [-5.047, -1.103, 17.894], [-10.168, -6.224, 17.874], [-8.99, -4.195, 19.054], [-2.593, -1.655, 19.048], [-7.722, -6.743, 19.053], [-4.498, -5.522, 19.524], [-5.771, -2.938, 19.645], [-7.05, -0.377, 19.516]]}}, {"contact_face": "(100)", "contact_strains_percent": [1.1, -3.2], "area_angstrom2": 74.0, "formula": "Ir41Si85V32", "electron_barrier_eV": 0.55, "hole_barrier_eV": 0.57, "interface_energy_J_per_m2": 0.79, "rough_electron_barriers_at_the_semiconductors_upper_and_lower_faces_from_the_field_in_its_middle_eV": [0.41, 0.7], "depth_of_the_deepest_atom_whose_bonding_differs_from_the_bulks_angstrom": 4.0, "k_mesh": [6, 2, 1], "largest_force_eV_per_angstrom": 0.093, "relaxation_settled": true, "thickest_mixed_layer_angstrom": 1.5, "contact_atoms": 73, "contact_atoms_over_3.6_angstrom_from_the_semiconductors": 42, "structure_from_the_learned_potential": {"lattice_angstrom": [[3.846, 3.846, 0.0], [-11.539, 7.693, 0.0], [-4.348, -0.036, 35.867]], "species": ["Ir", "Ir", "Ir", "Ir", "Ir", "Ir", "Ir", "Ir", "V", "V", "V", "V", "V", "V", "V", "V", "Ir", "Ir", "Ir", "Ir", "Ir", "Ir", "Ir", "Ir", "Si", "Si", "Si", "Si", "Si", "Si", "Si", "Si", "Si", "Si", "Si", "Si", "Si", "Si", "Si", "Si", "Si", "Si", "Si", "Si", "Si", "Si", "Si", "Si", "Si", "Si", "Si", "Si", "Si", "Si", "Si", "Si", "Si", "Si", "Si", "Si", "Si", "Si", "Si", "Si", "Si", "Si", "Si", "Si", "Si", "Si", "Si", "Si", "Si", "Si", "Si", "Si", "Si", "Si", "Si", "Si", "Si", "Si", "Si", "Si", "Si", "Si", "Si", "Si", "Si", "Si", "Si", "Si", "Si", "Si", "Si", "Si", "Si", "Si", "Si", "Si", "Si", "Si", "Si", "Ir", "Si", "Si", "Si", "Ir", "Si", "Si", "Si", "Ir", "Ir", "Ir", "Ir", "Ir", "Ir", "Ir", "V", "V", "V", "V", "V", "V", "V", "V", "Ir", "Ir", "Ir", "Ir", "Ir", "Ir", "Ir", "Ir", "V", "V", "V", "V", "V", "V", "V", "V", "Ir", "Ir", "Ir", "Ir", "Ir", "Ir", "Ir", "Ir", "V", "V", "V", "V", "V", "V", "V", "V"], "cartesian_positions_angstrom": [[-1.159, 2.774, -15.379], [-5.915, 7.549, -15.412], [0.761, 4.702, -15.364], [-7.839, 5.61, -15.377], [-9.959, 7.699, -15.354], [-1.221, 6.718, -15.294], [-8.06, 9.677, -15.307], [-3.157, 4.793, -15.279], [-3.505, 7.179, -14.15], [-5.471, 5.217, -14.135], [1.088, 2.389, -14.021], [3.025, 4.349, -13.998], [-7.917, 7.623, -13.776], [-1.101, 4.602, -13.575], [-5.991, 9.478, -13.61], [-2.928, 2.671, -13.532], [-10.205, 7.975, -12.565], [-5.524, 7.222, -12.582], [-7.541, 5.436, -12.545], [-1.437, 6.959, -12.478], [-3.459, 5.119, -12.462], [-8.316, 9.893, -12.437], [1.077, 4.172, -12.059], [-1.238, 2.668, -11.467], [-7.427, 7.884, -11.346], [-3.501, 7.304, -11.307], [3.272, 4.214, -11.084], [-1.006, 5.037, -10.979], [1.166, 2.082, -10.942], [-3.486, 3.268, -10.84], [-7.663, 5.854, -10.167], [-3.888, 5.471, -9.947], [-7.662, 9.914, -9.972], [-2.041, 2.106, -9.149], [-5.69, 9.645, -8.792], [-1.874, 5.646, -8.801], [-5.835, 5.717, -8.747], [1.938, 1.933, -8.742], [1.86, 3.984, -7.636], [-1.887, 3.771, -7.468], [-1.898, 7.617, -7.469], [-5.764, 7.69, -7.463], [-9.625, 7.702, -7.424], [3.776, 3.87, -6.162], [-3.833, 7.673, -6.115], [-7.687, 7.702, -6.098], [0.028, 3.854, -6.135], [-3.823, 3.832, -6.117], [0.0, 1.923, -4.76], [-7.693, 5.77, -4.76], [-7.693, 9.616, -4.76], [0.0, 5.77, -4.76], [-3.846, 5.77, -4.76], [-5.77, 9.616, -3.4], [-1.923, 5.77, -3.4], [-5.77, 5.77, -3.4], [1.923, 1.923, -3.4], [-1.923, 1.923, -3.4], [-9.616, 7.693, -2.04], [-1.923, 7.693, -2.04], [-5.77, 7.693, -2.04], [1.923, 3.846, -2.04], [-1.923, 3.846, -2.04], [-3.846, 7.693, -0.68], [0.0, 3.846, -0.68], [-3.846, 3.846, -0.68], [-7.693, 7.693, -0.68], [3.846, 3.846, -0.68], [-7.693, 5.77, 0.68], [0.0, 5.77, 0.68], [-3.846, 5.77, 0.68], [-7.693, 9.616, 0.68], [0.0, 1.923, 0.68], [-1.923, 5.77, 2.04], [1.923, 1.923, 2.04], [-1.923, 1.923, 2.04], [-5.77, 5.77, 2.04], [-5.77, 9.616, 2.04], [-1.923, 7.693, 3.4], [1.923, 3.846, 3.4], [-1.923, 3.846, 3.4], [-5.77, 7.693, 3.4], [-9.616, 7.693, 3.4], [0.0, 3.846, 4.76], [-7.693, 7.693, 4.76], [3.846, 3.846, 4.76], [-3.846, 3.846, 4.76], [-3.846, 7.693, 4.76], [0.014, 5.744, 6.11], [-7.685, 9.627, 6.196], [0.001, 1.893, 6.164], [-3.9, 5.783, 6.059], [-7.682, 5.798, 6.135], [-1.98, 5.772, 7.345], [-5.756, 5.851, 7.484], [1.91, 2.001, 7.546], [-1.942, 1.724, 7.532], [-5.715, 9.597, 7.589], [-2.085, 3.783, 8.545], [-5.906, 3.863, 8.693], [-5.326, 7.681, 9.012], [-9.096, 7.198, 9.385], [1.828, 4.198, 9.532], [-9.485, 9.49, 9.805], [-3.982, 3.431, 9.926], [-7.044, 9.35, 10.052], [-0.002, 1.01, 10.482], [-3.44, 7.71, 10.578], [-1.281, 4.246, 10.611], [-4.712, 5.659, 10.641], [-7.952, 5.989, 11.218], [-6.068, 7.415, 11.416], [-10.006, 7.273, 11.728], [0.779, 4.178, 11.774], [-1.332, 6.275, 11.837], [-1.259, 2.298, 11.98], [-3.307, 4.366, 12.026], [-8.089, 9.205, 12.131], [-5.845, 4.874, 12.863], [1.097, 1.92, 12.928], [-3.782, 6.726, 12.96], [3.066, 3.79, 13.004], [-5.874, 9.072, 13.452], [-7.863, 7.123, 13.501], [-1.231, 4.274, 13.552], [-3.222, 2.294, 13.558], [-10.29, 7.562, 14.669], [-1.694, 6.616, 14.67], [1.094, 3.832, 14.741], [-3.592, 4.655, 14.736], [-5.619, 6.702, 14.752], [-3.699, 8.632, 14.774], [-0.835, 1.914, 14.779], [-8.353, 9.46, 14.79], [-1.27, 4.271, 15.941], [-6.061, 9.056, 15.89], [-3.181, 2.336, 15.945], [-7.977, 7.126, 15.921], [1.178, 1.833, 16.438], [-3.618, 6.617, 16.437], [3.108, 3.761, 16.437], [-5.546, 4.7, 16.442], [-3.233, 4.31, 17.655], [-8.041, 9.125, 17.652], [-1.308, 6.236, 17.641], [-9.959, 7.194, 17.622], [-1.167, 2.251, 17.659], [-5.964, 7.051, 17.615], [0.757, 4.168, 17.635], [-4.042, 8.965, 17.629], [-3.65, 6.659, 18.811], [3.079, 3.773, 18.835], [-5.577, 4.744, 18.814], [1.157, 1.839, 18.826], [-1.242, 4.253, 19.392], [-6.0, 9.001, 19.337], [-3.164, 2.313, 19.388], [-7.916, 7.068, 19.329]]}, "structure_relaxed_in_r2scan": {"lattice_angstrom": [[3.846, 3.846, 0.0], [-11.539, 7.693, 0.0], [-4.458, 0.096, 35.827]], "species": ["Ir", "Ir", "Ir", "Ir", "Ir", "Ir", "Ir", "Ir", "V", "V", "V", "V", "V", "V", "V", "V", "Ir", "Ir", "Ir", "Ir", "Ir", "Ir", "Ir", "Ir", "Si", "Si", "Si", "Si", "Si", "Si", "Si", "Si", "Si", "Si", "Si", "Si", "Si", "Si", "Si", "Si", "Si", "Si", "Si", "Si", "Si", "Si", "Si", "Si", "Si", "Si", "Si", "Si", "Si", "Si", "Si", "Si", "Si", "Si", "Si", "Si", "Si", "Si", "Si", "Si", "Si", "Si", "Si", "Si", "Si", "Si", "Si", "Si", "Si", "Si", "Si", "Si", "Si", "Si", "Si", "Si", "Si", "Si", "Si", "Si", "Si", "Si", "Si", "Si", "Si", "Si", "Si", "Si", "Si", "Si", "Si", "Si", "Si", "Si", "Si", "Si", "Si", "Si", "Si", "Ir", "Si", "Si", "Si", "Ir", "Si", "Si", "Si", "Ir", "Ir", "Ir", "Ir", "Ir", "Ir", "Ir", "V", "V", "V", "V", "V", "V", "V", "V", "Ir", "Ir", "Ir", "Ir", "Ir", "Ir", "Ir", "Ir", "V", "V", "V", "V", "V", "V", "V", "V", "Ir", "Ir", "Ir", "Ir", "Ir", "Ir", "Ir", "Ir", "V", "V", "V", "V", "V", "V", "V", "V"], "cartesian_positions_angstrom": [[-1.084, 2.706, -15.321], [-5.852, 7.512, -15.404], [0.84, 4.629, -15.306], [-7.762, 5.555, -15.347], [-9.885, 7.645, -15.368], [-1.145, 6.658, -15.277], [-7.977, 9.613, -15.309], [-3.074, 4.726, -15.242], [-3.42, 7.091, -14.13], [-5.397, 5.172, -14.128], [1.18, 2.292, -14.053], [3.128, 4.24, -14.056], [-7.876, 7.58, -13.823], [-1.05, 4.597, -13.595], [-5.946, 9.428, -13.62], [-2.891, 2.621, -13.546], [-10.187, 7.919, -12.571], [-5.469, 7.208, -12.613], [-7.512, 5.454, -12.484], [-1.37, 6.94, -12.455], [-3.299, 4.985, -12.343], [-8.241, 9.792, -12.425], [1.135, 4.127, -12.134], [-1.257, 2.697, -11.453], [-7.337, 7.812, -11.342], [-3.467, 7.259, -11.344], [3.28, 4.213, -11.12], [-0.984, 5.014, -10.944], [1.148, 2.075, -10.991], [-3.514, 3.202, -10.704], [-7.681, 5.87, -10.116], [-3.867, 5.499, -9.899], [-7.69, 9.956, -9.97], [-1.998, 2.135, -9.118], [-5.73, 9.62, -8.795], [-1.854, 5.64, -8.768], [-5.834, 5.715, -8.738], [1.907, 1.92, -8.776], [1.846, 3.975, -7.656], [-1.868, 3.778, -7.43], [-1.884, 7.617, -7.462], [-5.768, 7.683, -7.448], [-9.637, 7.695, -7.436], [3.761, 3.866, -6.176], [-3.825, 7.673, -6.116], [-7.698, 7.698, -6.103], [0.045, 3.857, -6.118], [-3.815, 3.834, -6.108], [0.0, 1.923, -4.76], [-7.693, 5.77, -4.76], [-7.693, 9.616, -4.76], [0.0, 5.77, -4.76], [-3.846, 5.77, -4.76], [-5.77, 9.616, -3.4], [-1.923, 5.77, -3.4], [-5.77, 5.77, -3.4], [1.923, 1.923, -3.4], [-1.923, 1.923, -3.4], [-9.616, 7.693, -2.04], [-1.923, 7.693, -2.04], [-5.77, 7.693, -2.04], [1.923, 3.846, -2.04], [-1.923, 3.846, -2.04], [-3.846, 7.693, -0.68], [0.0, 3.846, -0.68], [-3.846, 3.846, -0.68], [-7.693, 7.693, -0.68], [3.846, 3.846, -0.68], [-7.693, 5.77, 0.68], [0.0, 5.77, 0.68], [-3.846, 5.77, 0.68], [-7.693, 9.616, 0.68], [0.0, 1.923, 0.68], [-1.923, 5.77, 2.04], [1.923, 1.923, 2.04], [-1.923, 1.923, 2.04], [-5.77, 5.77, 2.04], [-5.77, 9.616, 2.04], [-1.923, 7.693, 3.4], [1.923, 3.846, 3.4], [-1.923, 3.846, 3.4], [-5.77, 7.693, 3.4], [-9.616, 7.693, 3.4], [0.0, 3.846, 4.76], [-7.693, 7.693, 4.76], [3.846, 3.846, 4.76], [-3.846, 3.846, 4.76], [-3.846, 7.693, 4.76], [0.015, 5.755, 6.104], [-7.68, 9.625, 6.199], [-0.004, 1.89, 6.147], [-3.908, 5.781, 6.048], [-7.706, 5.798, 6.146], [-1.98, 5.792, 7.325], [-5.761, 5.858, 7.47], [1.896, 1.99, 7.528], [-1.931, 1.723, 7.512], [-5.735, 9.6, 7.653], [-2.033, 3.798, 8.5], [-5.89, 3.871, 8.692], [-5.211, 7.637, 9.017], [-8.968, 7.261, 9.402], [1.867, 4.248, 9.532], [-9.435, 9.55, 9.788], [-3.886, 3.411, 9.891], [-6.988, 9.382, 10.064], [0.032, 1.092, 10.446], [-3.39, 7.772, 10.623], [-1.289, 4.284, 10.59], [-5.185, 5.335, 10.673], [-7.898, 6.039, 11.301], [-5.981, 7.452, 11.34], [-9.993, 7.329, 11.668], [0.793, 4.21, 11.723], [-1.303, 6.322, 11.77], [-1.251, 2.338, 11.947], [-3.341, 4.449, 11.943], [-8.065, 9.237, 12.119], [-5.824, 4.888, 13.031], [1.096, 1.999, 12.916], [-3.773, 6.768, 12.933], [3.091, 3.821, 12.997], [-5.881, 9.128, 13.488], [-7.861, 7.22, 13.557], [-1.271, 4.348, 13.527], [-3.229, 2.384, 13.535], [-10.28, 7.618, 14.626], [-1.723, 6.677, 14.652], [1.088, 3.887, 14.686], [-3.631, 4.732, 14.704], [-5.627, 6.768, 14.743], [-3.72, 8.687, 14.77], [-0.839, 1.966, 14.729], [-8.359, 9.531, 14.777], [-1.275, 4.3, 15.883], [-6.079, 9.103, 15.882], [-3.197, 2.392, 15.885], [-7.976, 7.162, 15.925], [1.156, 1.907, 16.414], [-3.648, 6.673, 16.459], [3.077, 3.843, 16.418], [-5.58, 4.763, 16.458], [-3.254, 4.364, 17.61], [-8.064, 9.189, 17.635], [-1.325, 6.286, 17.586], [-9.983, 7.258, 17.589], [-1.195, 2.317, 17.633], [-5.988, 7.11, 17.636], [0.733, 4.233, 17.6], [-4.066, 9.024, 17.65], [-3.653, 6.703, 18.788], [3.054, 3.827, 18.764], [-5.584, 4.788, 18.79], [1.136, 1.906, 18.76], [-1.288, 4.341, 19.354], [-6.043, 9.083, 19.345], [-3.206, 2.395, 19.351], [-7.963, 7.142, 19.338]]}}, {"contact_face": "(110)", "contact_strains_percent": [2.0, -2.8], "area_angstrom2": 74.0, "formula": "Ir38Si83V32", "electron_barrier_eV": 0.51, "hole_barrier_eV": 0.61, "interface_energy_J_per_m2": 0.95, "rough_electron_barriers_at_the_semiconductors_upper_and_lower_faces_from_the_field_in_its_middle_eV": [0.44, 0.57], "depth_of_the_deepest_atom_whose_bonding_differs_from_the_bulks_angstrom": 6.8, "k_mesh": [4, 4, 1], "largest_force_eV_per_angstrom": 0.079, "relaxation_settled": true, "thickest_mixed_layer_angstrom": 1.8, "contact_atoms": 70, "contact_atoms_over_3.6_angstrom_from_the_semiconductors": 37, "structure_from_the_learned_potential": {"lattice_angstrom": [[3.846, 7.693, 0.0], [-7.693, 3.846, 0.0], [2.795, -2.874, 34.493]], "species": ["V", "V", "V", "V", "V", "V", "Ir", "Ir", "Ir", "Ir", "Ir", "Ir", "Ir", "Ir", "Ir", "Ir", "Si", "Si", "Ir", "Si", "Ir", "Si", "V", "V", "Si", "Si", "Si", "Si", "Si", "Si", "Si", "Si", "Si", "Si", "Si", "Si", "Si", "Si", "Si", "Si", "Si", "Si", "Si", "Si", "Si", "Si", "Si", "Si", "Si", "Si", "Si", "Si", "Si", "Si", "Si", "Si", "Si", "Si", "Si", "Si", "Si", "Si", "Si", "Si", "Si", "Si", "Si", "Si", "Si", "Si", "Si", "Si", "Si", "Si", "Si", "Si", "Si", "Si", "Si", "Si", "Si", "Si", "Si", "Si", "Si", "Si", "Si", "Si", "Si", "Si", "Si", "Si", "Si", "Ir", "Si", "Si", "Ir", "Si", "Si", "Si", "Si", "Si", "Si", "Si", "Si", "V", "V", "V", "V", "V", "V", "Ir", "Ir", "Ir", "Ir", "Ir", "Ir", "Ir", "Ir", "Ir", "Ir", "Ir", "Ir", "V", "V", "V", "V", "V", "V", "V", "V", "V", "V", "V", "V", "Ir", "Ir", "Ir", "Ir", "Ir", "Ir", "Ir", "Ir", "Ir", "Ir", "Ir", "Ir", "V", "V", "V", "V", "V", "V"], "cartesian_positions_angstrom": [[-2.302, 7.75, -14.596], [-3.591, 5.173, -14.561], [-4.866, 2.641, -14.553], [0.281, 3.242, -14.541], [1.562, 5.762, -14.53], [-0.98, 0.636, -14.522], [0.274, 8.019, -14.275], [-2.316, 2.916, -14.234], [-0.995, 5.515, -14.209], [-4.873, 7.386, -14.142], [-3.538, 9.941, -14.124], [-6.08, 4.851, -14.077], [2.169, 7.048, -12.361], [-0.476, 1.979, -12.355], [-1.512, 9.044, -12.32], [-2.905, 6.458, -12.332], [-2.851, 1.482, -12.271], [-1.563, 4.19, -12.278], [0.922, 4.462, -12.23], [-0.43, 6.861, -12.141], [-4.034, 3.862, -12.098], [-4.163, 8.626, -12.1], [-6.735, 3.582, -11.962], [-5.603, 6.098, -11.775], [-4.029, 2.279, -10.265], [-3.691, 5.444, -10.281], [0.136, 5.592, -10.229], [0.003, 1.323, -10.138], [-3.974, 10.19, -10.068], [-5.712, 5.792, -8.953], [-2.002, 1.87, -8.903], [-1.822, 5.646, -8.872], [-2.0, 9.682, -8.828], [1.894, 5.854, -8.735], [-1.93, 7.661, -7.569], [-5.734, 7.686, -7.522], [-5.744, 3.903, -7.475], [-1.879, 3.772, -7.479], [1.843, 7.755, -7.406], [-0.069, 7.698, -6.101], [-3.818, 3.845, -6.12], [-3.828, 7.68, -6.147], [-7.699, 3.872, -6.126], [0.04, 3.827, -6.129], [0.0, 9.616, -4.76], [-3.846, 5.77, -4.76], [-3.846, 9.616, -4.76], [0.0, 1.923, -4.76], [0.0, 5.77, -4.76], [1.923, 5.77, -3.4], [-1.923, 1.923, -3.4], [-1.923, 5.77, -3.4], [-1.923, 9.616, -3.4], [-5.77, 5.77, -3.4], [1.923, 7.693, -2.04], [-1.923, 3.846, -2.04], [-1.923, 7.693, -2.04], [-5.77, 3.846, -2.04], [-5.77, 7.693, -2.04], [-3.846, 7.693, -0.68], [-7.693, 3.846, -0.68], [0.0, 3.846, -0.68], [0.0, 7.693, -0.68], [-3.846, 3.846, -0.68], [-3.846, 9.616, 0.68], [0.0, 1.923, 0.68], [0.0, 5.77, 0.68], [0.0, 9.616, 0.68], [-3.846, 5.77, 0.68], [-1.923, 5.77, 2.04], [-1.923, 9.616, 2.04], [-5.77, 5.77, 2.04], [1.923, 5.77, 2.04], [-1.923, 1.923, 2.04], [-1.923, 7.693, 3.4], [-5.77, 3.846, 3.4], [-5.77, 7.693, 3.4], [1.923, 7.693, 3.4], [-1.923, 3.846, 3.4], [0.0, 3.846, 4.76], [0.0, 7.693, 4.76], [-3.846, 3.846, 4.76], [-3.846, 7.693, 4.76], [-3.846, 11.539, 4.76], [-1.831, 8.16, 6.552], [-0.066, 5.756, 6.332], [0.261, 9.645, 6.123], [-3.754, 5.798, 6.159], [-3.706, 9.594, 6.114], [0.069, 1.924, 6.027], [-1.105, 4.005, 8.702], [-5.764, 6.011, 7.343], [-1.298, 9.89, 7.938], [-2.061, 6.169, 7.818], [-1.641, 1.944, 7.568], [-4.556, 9.602, 8.302], [0.692, 5.793, 8.664], [-5.673, 4.239, 8.822], [-0.843, 7.648, 9.305], [-3.376, 7.702, 9.256], [2.226, 7.778, 9.204], [0.358, 9.823, 9.507], [-3.382, 4.816, 9.43], [1.741, 3.738, 9.217], [0.149, 1.822, 9.656], [-3.179, 10.05, 10.632], [-1.891, 3.046, 11.028], [-0.737, 5.381, 10.976], [0.662, 7.998, 11.129], [-5.74, 4.704, 11.202], [-4.531, 7.339, 11.319], [1.892, 5.724, 11.508], [-1.998, 7.757, 11.471], [3.165, 8.279, 11.509], [0.644, 3.192, 11.577], [-0.712, 10.252, 11.628], [-3.247, 5.162, 11.716], [-0.07, 6.718, 13.316], [1.26, 9.287, 13.362], [-1.295, 4.17, 13.376], [-3.857, 8.682, 13.378], [-2.626, 11.201, 13.391], [-5.191, 6.082, 13.468], [2.498, 7.013, 13.729], [1.271, 4.516, 13.759], [-1.308, 8.953, 13.762], [-0.057, 1.895, 13.754], [-2.574, 6.468, 13.798], [-3.886, 3.809, 13.806], [-5.255, 4.495, 15.562], [-1.393, 2.607, 15.519], [-2.657, 9.644, 15.553], [1.16, 7.73, 15.502], [-3.956, 7.102, 15.558], [-0.11, 5.169, 15.524], [1.169, 2.914, 15.908], [-2.666, 4.844, 15.923], [3.736, 8.035, 15.902], [-0.097, 9.961, 15.933], [2.469, 5.491, 15.902], [-1.374, 7.404, 15.939], [-4.568, 5.785, 17.791], [-0.725, 3.864, 17.779], [-1.999, 10.901, 17.81], [1.839, 9.001, 17.763], [-3.273, 8.345, 17.795], [0.56, 6.443, 17.771], [0.548, 1.617, 18.139], [-3.273, 3.541, 18.181], [3.106, 6.755, 18.136], [-0.69, 8.668, 18.193], [1.831, 4.191, 18.114], [-1.99, 6.098, 18.182]]}, "structure_relaxed_in_r2scan": {"lattice_angstrom": [[3.846, 7.693, 0.0], [-7.693, 3.846, 0.0], [2.751, -2.835, 34.48]], "species": ["V", "V", "V", "V", "V", "V", "Ir", "Ir", "Ir", "Ir", "Ir", "Ir", "Ir", "Ir", "Ir", "Ir", "Si", "Si", "Ir", "Si", "Ir", "Si", "V", "V", "Si", "Si", "Si", "Si", "Si", "Si", "Si", "Si", "Si", "Si", "Si", "Si", "Si", "Si", "Si", "Si", "Si", "Si", "Si", "Si", "Si", "Si", "Si", "Si", "Si", "Si", "Si", "Si", "Si", "Si", "Si", "Si", "Si", "Si", "Si", "Si", "Si", "Si", "Si", "Si", "Si", "Si", "Si", "Si", "Si", "Si", "Si", "Si", "Si", "Si", "Si", "Si", "Si", "Si", "Si", "Si", "Si", "Si", "Si", "Si", "Si", "Si", "Si", "Si", "Si", "Si", "Si", "Si", "Si", "Ir", "Si", "Si", "Ir", "Si", "Si", "Si", "Si", "Si", "Si", "Si", "Si", "V", "V", "V", "V", "V", "V", "Ir", "Ir", "Ir", "Ir", "Ir", "Ir", "Ir", "Ir", "Ir", "Ir", "Ir", "Ir", "V", "V", "V", "V", "V", "V", "V", "V", "V", "V", "V", "V", "Ir", "Ir", "Ir", "Ir", "Ir", "Ir", "Ir", "Ir", "Ir", "Ir", "Ir", "Ir", "V", "V", "V", "V", "V", "V"], "cartesian_positions_angstrom": [[-2.265, 7.736, -14.564], [-3.563, 5.17, -14.533], [-4.847, 2.618, -14.544], [0.302, 3.223, -14.536], [1.59, 5.75, -14.508], [-0.97, 0.622, -14.52], [0.301, 8.01, -14.238], [-2.299, 2.914, -14.242], [-0.976, 5.496, -14.187], [-4.853, 7.376, -14.146], [-3.516, 9.946, -14.127], [-6.069, 4.827, -14.002], [2.172, 7.052, -12.342], [-0.5, 1.989, -12.341], [-1.507, 9.06, -12.282], [-2.89, 6.45, -12.293], [-2.852, 1.524, -12.253], [-1.558, 4.18, -12.257], [0.951, 4.463, -12.224], [-0.424, 6.88, -12.122], [-4.004, 3.837, -12.084], [-4.162, 8.621, -12.12], [-6.723, 3.581, -11.914], [-5.615, 6.083, -11.746], [-4.017, 2.296, -10.237], [-3.689, 5.385, -10.271], [0.124, 5.585, -10.234], [0.013, 1.354, -10.134], [-3.984, 10.233, -10.022], [-5.697, 5.79, -8.951], [-2.0, 1.871, -8.903], [-1.833, 5.641, -8.874], [-1.999, 9.676, -8.823], [1.87, 5.853, -8.728], [-1.938, 7.651, -7.565], [-5.73, 7.686, -7.518], [-5.763, 3.898, -7.473], [-1.882, 3.772, -7.475], [1.84, 7.754, -7.4], [-0.074, 7.698, -6.099], [-3.827, 3.844, -6.125], [-3.83, 7.682, -6.141], [-7.706, 3.874, -6.121], [0.039, 3.828, -6.127], [0.0, 9.616, -4.76], [-3.846, 5.77, -4.76], [-3.846, 9.616, -4.76], [0.0, 1.923, -4.76], [0.0, 5.77, -4.76], [1.923, 5.77, -3.4], [-1.923, 1.923, -3.4], [-1.923, 5.77, -3.4], [-1.923, 9.616, -3.4], [-5.77, 5.77, -3.4], [1.923, 7.693, -2.04], [-1.923, 3.846, -2.04], [-1.923, 7.693, -2.04], [-5.77, 3.846, -2.04], [-5.77, 7.693, -2.04], [-3.846, 7.693, -0.68], [-7.693, 3.846, -0.68], [0.0, 3.846, -0.68], [0.0, 7.693, -0.68], [-3.846, 3.846, -0.68], [-3.846, 9.616, 0.68], [0.0, 1.923, 0.68], [0.0, 5.77, 0.68], [0.0, 9.616, 0.68], [-3.846, 5.77, 0.68], [-1.923, 5.77, 2.04], [-1.923, 9.616, 2.04], [-5.77, 5.77, 2.04], [1.923, 5.77, 2.04], [-1.923, 1.923, 2.04], [-1.923, 7.693, 3.4], [-5.77, 3.846, 3.4], [-5.77, 7.693, 3.4], [1.923, 7.693, 3.4], [-1.923, 3.846, 3.4], [0.0, 3.846, 4.76], [0.0, 7.693, 4.76], [-3.846, 3.846, 4.76], [-3.846, 7.693, 4.76], [-3.846, 11.539, 4.76], [-1.812, 8.18, 6.572], [-0.07, 5.768, 6.307], [0.262, 9.633, 6.128], [-3.753, 5.806, 6.161], [-3.705, 9.586, 6.098], [0.075, 1.925, 6.041], [-1.099, 4.003, 8.71], [-5.749, 6.038, 7.365], [-1.287, 9.881, 8.011], [-2.053, 6.158, 7.832], [-1.645, 1.937, 7.582], [-4.565, 9.58, 8.274], [0.699, 5.828, 8.653], [-5.692, 4.25, 8.823], [-0.874, 7.675, 9.318], [-3.405, 7.678, 9.297], [2.227, 7.756, 9.21], [0.426, 9.799, 9.502], [-3.362, 4.783, 9.433], [1.753, 3.789, 9.255], [0.126, 1.878, 9.643], [-3.129, 10.142, 10.592], [-1.901, 3.1, 11.045], [-0.748, 5.364, 10.94], [0.643, 7.999, 11.184], [-5.752, 4.719, 11.192], [-4.531, 7.383, 11.411], [1.903, 5.732, 11.475], [-2.004, 7.784, 11.466], [3.168, 8.283, 11.464], [0.654, 3.216, 11.558], [-0.697, 10.28, 11.631], [-3.261, 5.193, 11.707], [-0.061, 6.746, 13.317], [1.272, 9.302, 13.37], [-1.288, 4.196, 13.374], [-3.855, 8.7, 13.392], [-2.634, 11.226, 13.353], [-5.191, 6.114, 13.492], [2.517, 7.043, 13.736], [1.254, 4.557, 13.775], [-1.301, 8.987, 13.766], [-0.055, 1.922, 13.763], [-2.557, 6.481, 13.82], [-3.868, 3.838, 13.823], [-5.244, 4.518, 15.556], [-1.383, 2.623, 15.533], [-2.643, 9.656, 15.554], [1.177, 7.744, 15.504], [-3.955, 7.097, 15.557], [-0.11, 5.177, 15.545], [1.16, 2.943, 15.902], [-2.67, 4.859, 15.922], [3.743, 8.055, 15.892], [-0.1, 9.981, 15.914], [2.466, 5.504, 15.885], [-1.373, 7.423, 15.926], [-4.579, 5.803, 17.817], [-0.738, 3.893, 17.808], [-1.997, 10.92, 17.829], [1.818, 9.028, 17.787], [-3.278, 8.367, 17.815], [0.55, 6.458, 17.795], [0.518, 1.651, 18.145], [-3.29, 3.563, 18.186], [3.089, 6.782, 18.14], [-0.711, 8.693, 18.19], [1.817, 4.22, 18.131], [-2.016, 6.133, 18.196]]}}], "notes_on_the_results": {"notes": ["the chemical potentials given are in the middle of the range that the two crystals allow; the search could add or remove atoms at those, as if from a reservoir, and the interface energy includes what that gained; had the two crystals been their only source, with pure elements left over, the same cells would give about 1.1 J/m², or less if those elements reacted in turn", "at hole barriers under 0.25 eV the Fermi level is inside r²SCAN's own valence band, whose holes may hold the barrier up", "in all of its cells the two crystals have mixed, so the interface isn't abrupt: the barrier there is that of the mixed layer found, and not of the contact's own crystal and face, and the interface energy includes the heat of that reaction, as far as this thin cell and short search let it go"]}, "run_times": ["structure search with the learned potential PET-MAD, 7 runs (126 to 194 atoms): 435 to 1,048 s each on 16 vCPUs (AMD EPYC, Intel Xeon).", "r²SCAN relaxation in our DFT code, 4 runs (126 to 158 atoms): 167 to 562 s each on 16 vCPUs (AMD EPYC, Intel Xeon).", "r²SCAN single point in our DFT code (130 atoms): 1,169 s on 16 vCPUs (Intel Xeon).", "r²SCAN single point in our DFT code, 3 runs (126 to 158 atoms): 115 to 381 s each on 16 vCPUs (AMD EPYC, Intel Xeon)."]}